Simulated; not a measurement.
{"series": "a molecule that takes the H off one passivated site (at H104, a dangling bond on Si, backed by two Si and one Ge) in a stack of HfO₂/SiO₂ on Si₀.₇₅Ge₀.₂₅(001), by the molecule", "what_changes": "the molecule", "about": "These values are gathered from the members' own records, and the series may have further members that aren't given here. A pair of members is compared in the methods that have both. The methods disagree on it if two put it in opposite orders, each by more than any stated margin, and it's otherwise too close to tell if one is within that margin. Signs are counted likewise. A percentage is null where the mean size is within the margin. Agreement between methods doesn't show that they're right.", "quantities": [{"quantity": "the barrier from the start, in eV", "methods_and_checks": [{"for": ["HF"], "about": "Plane-wave PAW DFT, with waves that fade out about a cutoff of 510 eV and end at 561, the one k-point (¼, ¼, ¼) and 0.01 eV of Gaussian smearing. A learned potential proposed each route, and r²SCAN and HSE06 each relaxed its ends and its elastic band, unless a member's note says otherwise. The other hybrids are single points on HSE06's path, and the other functionals on r²SCAN's. Each member has its own lowest route, so the partner atoms can differ, as well as what the series changes. A route has a start and an end. Each is this route's own local minimum, with the reactants or the products side by side, and their lowest form can lie well under it. A site alone was relaxed once from the clean stack's structure, with no search for lower forms. Against 10 measured activation energies of H₂'s reaction with dangling bonds and of the H's loss, with zero-point terms, HSE06 was 0.35 eV off on average (16% of their size). That missed our marks, but beat predicting no change between like cases. The others' mean misses were: HISS 0.36 eV (17%), r²SCAN 0.39 eV (18%). At the Si and Ge of a channel, its barriers counted from H₂ in the gas were on average 0.33 eV too low (21%), and its energies to free an H atom 0.48 eV too high (18%). Some of the measured barriers count from H₂ dissolved in the oxide, which could move that first error by 0.1 eV (6%) either way. Those are all in Si, SiGe, SiC or SiO₂, and no other material's, passivant's or step's energy was checked."}, {"for": ["H₂", "H₂O"], "about": "Plane-wave PAW DFT, with waves that fade out about a cutoff of 510 eV and end at 561, the one k-point (¼, ¼, ¼) and 0.01 eV of Gaussian smearing. A learned potential proposed each route, and r²SCAN and HSE06 each relaxed its ends and its elastic band, unless a member's note says otherwise. The other hybrids are single points on HSE06's path, and the other functionals on r²SCAN's. Each member has its own lowest route, so the partner atoms can differ, as well as what the series changes. A route has a start and an end. Each is this route's own local minimum, with the reactants or the products side by side, and their lowest form can lie well under it. Against 10 measured activation energies of H₂'s reaction with dangling bonds and of the H's loss, with zero-point terms, HSE06 was 0.35 eV off on average (16% of their size). That missed our marks, but beat predicting no change between like cases. The others' mean misses were: HISS 0.36 eV (17%), r²SCAN 0.39 eV (18%). At the Si and Ge of a channel, its barriers counted from H₂ in the gas were on average 0.33 eV too low (21%), and its energies to free an H atom 0.48 eV too high (18%). Some of the measured barriers count from H₂ dissolved in the oxide, which could move that first error by 0.1 eV (6%) either way. Those are all in Si, SiGe, SiC or SiO₂, and no other material's, passivant's or step's energy was checked."}], "members": [{"member": "HF", "note": "In HSE06 the molecule starts bonded to Hf140, 0.84 eV under the separated parts, so the barrier from the start includes freeing it from there.", "HSE06": 2.33, "HISS": 2.48, "r²SCAN": 2.22, "r²SCAN+rVV10": 2.22, "RPBE": 2.18}, {"member": "H₂", "note": "In HSE06 the path passes a well of at least 0.67 eV, so it is more than one step, and only one of its tops was climbed. In r²SCAN the path passes a well of at least 0.35 eV, so it is more than one step, and only one of its tops was climbed.", "HSE06": 2.8, "HISS": 3.1, "r²SCAN": 2.74, "r²SCAN+rVV10": 2.73, "RPBE": 2.61}, {"member": "H₂O", "note": "In HSE06 the molecule starts bonded to Hf140, 1.46 eV under the separated parts, so the barrier from the start includes freeing it from there. In r²SCAN the path passes a well of at least 0.84 eV, so it is more than one step, and only one of its tops was climbed. In r²SCAN another route's end, with the products placed otherwise, lies 0.79 eV under this one's, so the barrier from there is that much higher.", "HSE06": 3.01, "HISS": 3.25, "r²SCAN": 2.95, "r²SCAN+rVV10": 2.96, "RPBE": 2.71}], "agreement": {"margin": 0.05, "all methods": {"on_each_member's_sign": {"agree": 3, "disagree": 0}, "on_each_pair's_order": {"agree": 3, "disagree": 0}}, "HISS against HSE06": {"on_each_member's_sign": {"agree": 3, "disagree": 0}, "on_each_pair's_order": {"agree": 3, "disagree": 0}, "mean_difference": 0.23, "mean_absolute_difference_as_percent_of_the_mean_size": 8.5, "mean_absolute_difference_in_changes_between_members_as_percent_of_their_mean_size": 22.1}, "r²SCAN against HSE06": {"on_each_member's_sign": {"agree": 3, "disagree": 0}, "on_each_pair's_order": {"agree": 3, "disagree": 0}, "mean_difference": -0.0767, "mean_absolute_difference_as_percent_of_the_mean_size": 2.8, "mean_absolute_difference_in_changes_between_members_as_percent_of_their_mean_size": 7.4}, "r²SCAN+rVV10 against HSE06": {"on_each_member's_sign": {"agree": 3, "disagree": 0}, "on_each_pair's_order": {"agree": 3, "disagree": 0}, "mean_difference": -0.0767, "mean_absolute_difference_as_percent_of_the_mean_size": 2.8, "mean_absolute_difference_in_changes_between_members_as_percent_of_their_mean_size": 8.8}, "RPBE against HSE06": {"on_each_member's_sign": {"agree": 3, "disagree": 0}, "on_each_pair's_order": {"agree": 3, "disagree": 0}, "mean_difference": -0.213, "mean_absolute_difference_as_percent_of_the_mean_size": 7.9, "mean_absolute_difference_in_changes_between_members_as_percent_of_their_mean_size": 22.1}}}, {"quantity": "the reverse barrier, in eV", "methods_and_checks": [{"for": ["HF"], "about": "Plane-wave PAW DFT, with waves that fade out about a cutoff of 510 eV and end at 561, the one k-point (¼, ¼, ¼) and 0.01 eV of Gaussian smearing. A learned potential proposed each route, and r²SCAN and HSE06 each relaxed its ends and its elastic band, unless a member's note says otherwise. The other hybrids are single points on HSE06's path, and the other functionals on r²SCAN's. Each member has its own lowest route, so the partner atoms can differ, as well as what the series changes. A route has a start and an end. Each is this route's own local minimum, with the reactants or the products side by side, and their lowest form can lie well under it. A site alone was relaxed once from the clean stack's structure, with no search for lower forms. Against 10 measured activation energies of H₂'s reaction with dangling bonds and of the H's loss, with zero-point terms, HSE06 was 0.35 eV off on average (16% of their size). That missed our marks, but beat predicting no change between like cases. The others' mean misses were: HISS 0.36 eV (17%), r²SCAN 0.39 eV (18%). At the Si and Ge of a channel, its barriers counted from H₂ in the gas were on average 0.33 eV too low (21%), and its energies to free an H atom 0.48 eV too high (18%). Some of the measured barriers count from H₂ dissolved in the oxide, which could move that first error by 0.1 eV (6%) either way. Those are all in Si, SiGe, SiC or SiO₂, and no other material's, passivant's or step's energy was checked."}, {"for": ["H₂", "H₂O"], "about": "Plane-wave PAW DFT, with waves that fade out about a cutoff of 510 eV and end at 561, the one k-point (¼, ¼, ¼) and 0.01 eV of Gaussian smearing. A learned potential proposed each route, and r²SCAN and HSE06 each relaxed its ends and its elastic band, unless a member's note says otherwise. The other hybrids are single points on HSE06's path, and the other functionals on r²SCAN's. Each member has its own lowest route, so the partner atoms can differ, as well as what the series changes. A route has a start and an end. Each is this route's own local minimum, with the reactants or the products side by side, and their lowest form can lie well under it. Against 10 measured activation energies of H₂'s reaction with dangling bonds and of the H's loss, with zero-point terms, HSE06 was 0.35 eV off on average (16% of their size). That missed our marks, but beat predicting no change between like cases. The others' mean misses were: HISS 0.36 eV (17%), r²SCAN 0.39 eV (18%). At the Si and Ge of a channel, its barriers counted from H₂ in the gas were on average 0.33 eV too low (21%), and its energies to free an H atom 0.48 eV too high (18%). Some of the measured barriers count from H₂ dissolved in the oxide, which could move that first error by 0.1 eV (6%) either way. Those are all in Si, SiGe, SiC or SiO₂, and no other material's, passivant's or step's energy was checked."}], "members": [{"member": "HF", "note": "In HSE06 the molecule starts bonded to Hf140, 0.84 eV under the separated parts, so the barrier from the start includes freeing it from there.", "HSE06": 2.51, "HISS": 2.68, "r²SCAN": 2.48, "r²SCAN+rVV10": 2.46, "RPBE": 2.42}, {"member": "H₂", "note": "In HSE06 the path passes a well of at least 0.67 eV, so it is more than one step, and only one of its tops was climbed. In r²SCAN the path passes a well of at least 0.35 eV, so it is more than one step, and only one of its tops was climbed.", "HSE06": 2.45, "HISS": 2.74, "r²SCAN": 2.4, "r²SCAN+rVV10": 2.39, "RPBE": 2.27}, {"member": "H₂O", "note": "In HSE06 the molecule starts bonded to Hf140, 1.46 eV under the separated parts, so the barrier from the start includes freeing it from there. In r²SCAN the path passes a well of at least 0.84 eV, so it is more than one step, and only one of its tops was climbed. In r²SCAN another route's end, with the products placed otherwise, lies 0.79 eV under this one's, so the barrier from there is that much higher.", "HSE06": 1.45, "HISS": 1.66, "r²SCAN": 1.47, "r²SCAN+rVV10": 1.46, "RPBE": 1.27}], "agreement": {"margin": 0.05, "all methods": {"on_each_member's_sign": {"agree": 3, "disagree": 0}, "on_each_pair's_order": {"agree": 2, "disagree": 1}}, "HISS against HSE06": {"on_each_member's_sign": {"agree": 3, "disagree": 0}, "on_each_pair's_order": {"agree": 2, "disagree": 1}, "mean_difference": 0.223, "mean_absolute_difference_as_percent_of_the_mean_size": 10.5, "mean_absolute_difference_in_changes_between_members_as_percent_of_their_mean_size": 11.3}, "r²SCAN against HSE06": {"on_each_member's_sign": {"agree": 3, "disagree": 0}, "on_each_pair's_order": {"agree": 3, "disagree": 0}, "mean_difference": -0.02, "mean_absolute_difference_as_percent_of_the_mean_size": 1.6, "mean_absolute_difference_in_changes_between_members_as_percent_of_their_mean_size": 6.6}, "r²SCAN+rVV10 against HSE06": {"on_each_member's_sign": {"agree": 3, "disagree": 0}, "on_each_pair's_order": {"agree": 3, "disagree": 0}, "mean_difference": -0.0333, "mean_absolute_difference_as_percent_of_the_mean_size": 1.9, "mean_absolute_difference_in_changes_between_members_as_percent_of_their_mean_size": 6.6}, "RPBE against HSE06": {"on_each_member's_sign": {"agree": 3, "disagree": 0}, "on_each_pair's_order": {"agree": 3, "disagree": 0}, "mean_difference": -0.15, "mean_absolute_difference_as_percent_of_the_mean_size": 7.0, "mean_absolute_difference_in_changes_between_members_as_percent_of_their_mean_size": 8.5}}}, {"quantity": "the reaction energy, in eV", "methods_and_checks": [{"for": ["HF"], "about": "Plane-wave PAW DFT, with waves that fade out about a cutoff of 510 eV and end at 561, the one k-point (¼, ¼, ¼) and 0.01 eV of Gaussian smearing. A learned potential proposed each route, and r²SCAN and HSE06 each relaxed its ends and its elastic band, unless a member's note says otherwise. The other hybrids are single points on HSE06's path, and the other functionals on r²SCAN's. Each member has its own lowest route, so the partner atoms can differ, as well as what the series changes. A route has a start and an end. Each is this route's own local minimum, with the reactants or the products side by side, and their lowest form can lie well under it. A site alone was relaxed once from the clean stack's structure, with no search for lower forms. Against 10 measured activation energies of H₂'s reaction with dangling bonds and of the H's loss, with zero-point terms, HSE06 was 0.35 eV off on average (16% of their size). That missed our marks, but beat predicting no change between like cases. The others' mean misses were: HISS 0.36 eV (17%), r²SCAN 0.39 eV (18%). At the Si and Ge of a channel, its barriers counted from H₂ in the gas were on average 0.33 eV too low (21%), and its energies to free an H atom 0.48 eV too high (18%). Some of the measured barriers count from H₂ dissolved in the oxide, which could move that first error by 0.1 eV (6%) either way. Those are all in Si, SiGe, SiC or SiO₂, and no other material's, passivant's or step's energy was checked."}, {"for": ["H₂", "H₂O"], "about": "Plane-wave PAW DFT, with waves that fade out about a cutoff of 510 eV and end at 561, the one k-point (¼, ¼, ¼) and 0.01 eV of Gaussian smearing. A learned potential proposed each route, and r²SCAN and HSE06 each relaxed its ends and its elastic band, unless a member's note says otherwise. The other hybrids are single points on HSE06's path, and the other functionals on r²SCAN's. Each member has its own lowest route, so the partner atoms can differ, as well as what the series changes. A route has a start and an end. Each is this route's own local minimum, with the reactants or the products side by side, and their lowest form can lie well under it. Against 10 measured activation energies of H₂'s reaction with dangling bonds and of the H's loss, with zero-point terms, HSE06 was 0.35 eV off on average (16% of their size). That missed our marks, but beat predicting no change between like cases. The others' mean misses were: HISS 0.36 eV (17%), r²SCAN 0.39 eV (18%). At the Si and Ge of a channel, its barriers counted from H₂ in the gas were on average 0.33 eV too low (21%), and its energies to free an H atom 0.48 eV too high (18%). Some of the measured barriers count from H₂ dissolved in the oxide, which could move that first error by 0.1 eV (6%) either way. Those are all in Si, SiGe, SiC or SiO₂, and no other material's, passivant's or step's energy was checked."}], "members": [{"member": "HF", "note": "In HSE06 the molecule starts bonded to Hf140, 0.84 eV under the separated parts, so the barrier from the start includes freeing it from there.", "HSE06": -0.19, "HISS": -0.2, "r²SCAN": -0.26, "r²SCAN+rVV10": -0.25, "RPBE": -0.23}, {"member": "H₂", "note": "In HSE06 the path passes a well of at least 0.67 eV, so it is more than one step, and only one of its tops was climbed. In r²SCAN the path passes a well of at least 0.35 eV, so it is more than one step, and only one of its tops was climbed.", "HSE06": 0.35, "HISS": 0.36, "r²SCAN": 0.35, "r²SCAN+rVV10": 0.35, "RPBE": 0.34}, {"member": "H₂O", "note": "In HSE06 the molecule starts bonded to Hf140, 1.46 eV under the separated parts, so the barrier from the start includes freeing it from there. In r²SCAN the path passes a well of at least 0.84 eV, so it is more than one step, and only one of its tops was climbed. In r²SCAN another route's end, with the products placed otherwise, lies 0.79 eV under this one's, so the barrier from there is that much higher.", "HSE06": 1.56, "HISS": 1.6, "r²SCAN": 1.48, "r²SCAN+rVV10": 1.5, "RPBE": 1.45}], "agreement": {"margin": 0.05, "all methods": {"on_each_member's_sign": {"agree": 3, "disagree": 0}, "on_each_pair's_order": {"agree": 3, "disagree": 0}}, "HISS against HSE06": {"on_each_member's_sign": {"agree": 3, "disagree": 0}, "on_each_pair's_order": {"agree": 3, "disagree": 0}, "mean_difference": 0.0133, "mean_absolute_difference_as_percent_of_the_mean_size": 2.9, "mean_absolute_difference_in_changes_between_members_as_percent_of_their_mean_size": 2.9}, "r²SCAN against HSE06": {"on_each_member's_sign": {"agree": 3, "disagree": 0}, "on_each_pair's_order": {"agree": 3, "disagree": 0}, "mean_difference": -0.05, "mean_absolute_difference_as_percent_of_the_mean_size": 7.1, "mean_absolute_difference_in_changes_between_members_as_percent_of_their_mean_size": 4.6}, "r²SCAN+rVV10 against HSE06": {"on_each_member's_sign": {"agree": 3, "disagree": 0}, "on_each_pair's_order": {"agree": 3, "disagree": 0}, "mean_difference": -0.04, "mean_absolute_difference_as_percent_of_the_mean_size": 5.7, "mean_absolute_difference_in_changes_between_members_as_percent_of_their_mean_size": 3.4}, "RPBE against HSE06": {"on_each_member's_sign": {"agree": 3, "disagree": 0}, "on_each_pair's_order": {"agree": 3, "disagree": 0}, "mean_difference": -0.0533, "mean_absolute_difference_as_percent_of_the_mean_size": 7.6, "mean_absolute_difference_in_changes_between_members_as_percent_of_their_mean_size": 5.7}}}, {"quantity": "the top's height over the separated reactants, with the site neutral, any molecule in the gas and any carrier at the band edge of Si₀.₇₅Ge₀.₂₅, in eV", "methods_and_checks": [{"for": ["HF"], "about": "Plane-wave PAW DFT, with waves that fade out about a cutoff of 510 eV and end at 561, the one k-point (¼, ¼, ¼) and 0.01 eV of Gaussian smearing. A learned potential proposed each route, and r²SCAN and HSE06 each relaxed its ends and its elastic band, unless a member's note says otherwise. The other hybrids are single points on HSE06's path, and the other functionals on r²SCAN's. Each member has its own lowest route, so the partner atoms can differ, as well as what the series changes. A route has a start and an end. Each is this route's own local minimum, with the reactants or the products side by side, and their lowest form can lie well under it. A site alone was relaxed once from the clean stack's structure, with no search for lower forms. Against 10 measured activation energies of H₂'s reaction with dangling bonds and of the H's loss, with zero-point terms, HSE06 was 0.35 eV off on average (16% of their size). That missed our marks, but beat predicting no change between like cases. The others' mean misses were: HISS 0.36 eV (17%), r²SCAN 0.39 eV (18%). At the Si and Ge of a channel, its barriers counted from H₂ in the gas were on average 0.33 eV too low (21%), and its energies to free an H atom 0.48 eV too high (18%). Some of the measured barriers count from H₂ dissolved in the oxide, which could move that first error by 0.1 eV (6%) either way. Those are all in Si, SiGe, SiC or SiO₂, and no other material's, passivant's or step's energy was checked."}, {"for": ["H₂", "H₂O"], "about": "Plane-wave PAW DFT, with waves that fade out about a cutoff of 510 eV and end at 561, the one k-point (¼, ¼, ¼) and 0.01 eV of Gaussian smearing. A learned potential proposed each route, and r²SCAN and HSE06 each relaxed its ends and its elastic band, unless a member's note says otherwise. The other hybrids are single points on HSE06's path, and the other functionals on r²SCAN's. Each member has its own lowest route, so the partner atoms can differ, as well as what the series changes. A route has a start and an end. Each is this route's own local minimum, with the reactants or the products side by side, and their lowest form can lie well under it. Against 10 measured activation energies of H₂'s reaction with dangling bonds and of the H's loss, with zero-point terms, HSE06 was 0.35 eV off on average (16% of their size). That missed our marks, but beat predicting no change between like cases. The others' mean misses were: HISS 0.36 eV (17%), r²SCAN 0.39 eV (18%). At the Si and Ge of a channel, its barriers counted from H₂ in the gas were on average 0.33 eV too low (21%), and its energies to free an H atom 0.48 eV too high (18%). Some of the measured barriers count from H₂ dissolved in the oxide, which could move that first error by 0.1 eV (6%) either way. Those are all in Si, SiGe, SiC or SiO₂, and no other material's, passivant's or step's energy was checked."}], "members": [{"member": "HF", "note": "In HSE06 the molecule starts bonded to Hf140, 0.84 eV under the separated parts, so the barrier from the start includes freeing it from there.", "HSE06": 1.49, "HISS": 1.58, "r²SCAN": 1.22, "r²SCAN+rVV10": 1.07, "RPBE": 1.58}, {"member": "H₂", "note": "In HSE06 the path passes a well of at least 0.67 eV, so it is more than one step, and only one of its tops was climbed. In r²SCAN the path passes a well of at least 0.35 eV, so it is more than one step, and only one of its tops was climbed.", "HSE06": 2.6, "HISS": 2.86, "r²SCAN": 2.49, "r²SCAN+rVV10": 2.38, "RPBE": 2.61}, {"member": "H₂O", "note": "In HSE06 the molecule starts bonded to Hf140, 1.46 eV under the separated parts, so the barrier from the start includes freeing it from there. In r²SCAN the path passes a well of at least 0.84 eV, so it is more than one step, and only one of its tops was climbed. In r²SCAN another route's end, with the products placed otherwise, lies 0.79 eV under this one's, so the barrier from there is that much higher.", "HSE06": 1.54, "HISS": 1.66, "r²SCAN": 1.31, "r²SCAN+rVV10": 1.11, "RPBE": 1.73}], "agreement": {"margin": 0.05, "all methods": {"on_each_member's_sign": {"agree": 3, "disagree": 0}, "on_each_pair's_order": {"agree": 2, "disagree": 0, "too_close_to_tell": 1}}, "HISS against HSE06": {"on_each_member's_sign": {"agree": 3, "disagree": 0}, "on_each_pair's_order": {"agree": 2, "disagree": 0, "too_close_to_tell": 1}, "mean_difference": 0.157, "mean_absolute_difference_as_percent_of_the_mean_size": 8.3, "mean_absolute_difference_in_changes_between_members_as_percent_of_their_mean_size": 15.3}, "r²SCAN against HSE06": {"on_each_member's_sign": {"agree": 3, "disagree": 0}, "on_each_pair's_order": {"agree": 2, "disagree": 0, "too_close_to_tell": 1}, "mean_difference": -0.203, "mean_absolute_difference_as_percent_of_the_mean_size": 10.8, "mean_absolute_difference_in_changes_between_members_as_percent_of_their_mean_size": 14.4}, "r²SCAN+rVV10 against HSE06": {"on_each_member's_sign": {"agree": 3, "disagree": 0}, "on_each_pair's_order": {"agree": 2, "disagree": 0, "too_close_to_tell": 1}, "mean_difference": -0.357, "mean_absolute_difference_as_percent_of_the_mean_size": 19.0, "mean_absolute_difference_in_changes_between_members_as_percent_of_their_mean_size": 18.9}, "RPBE against HSE06": {"on_each_member's_sign": {"agree": 3, "disagree": 0}, "on_each_pair's_order": {"agree": 2, "disagree": 0, "too_close_to_tell": 1}, "mean_difference": 0.0967, "mean_absolute_difference_as_percent_of_the_mean_size": 5.2, "mean_absolute_difference_in_changes_between_members_as_percent_of_their_mean_size": 16.2}}}]}